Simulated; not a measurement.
{"formula": "Ni2ZrSn", "space_group": "Fm-3m", "property": "relaxed structure and ground state", "method": {"name": "revPBE+D3", "program": "dft", "in_general": "The crystal is relaxed with density functional theory in a plane-wave PAW code, using revPBE+D3, with spin. That is revPBE, a GGA functional, with the D3(BJ) correction for dispersion forces. DFT starts from a learned potential's guess (PET-MAD or PET-OMat) where that lies near the starting structure, and from the starting structure too where the guess goes far. A few collinear magnetic orders are tried wherever a moment survives, and the relaxation keeps the starting symmetry unless such an order lowers it. All this is at 0 K, for perfectly ordered crystals, without zero-point energy, spin–orbit coupling or a Hubbard U."}, "values": {"volume_Å3_per_atom": 14.98, "density_g_per_cm3": 9.07, "formation_energy_eV_per_atom": -0.585, "band_gap_eV": 0.0, "magnetic_order": "none"}, "structure": {"cell": {"a": 6.211}, "sites": [["Ni", "8c", 0.25, 0.25, 0.25], ["Zr", "4a", 0, 0, 0], ["Sn", "4b", 0.5, 0.5, 0.5]], "relaxed_in": "revPBE+D3", "starting_structure": "a measured one from the Crystallography Open Database", "before_relaxation": {"space_group": "Fm-3m", "cell": {"a": 6.276}, "sites": [["Ni", "8c", 0.25, 0.25, 0.25], ["Zr", "4a", 0, 0, 0], ["Sn", "4b", 0.5, 0.5, 0.5]]}}, "measured": ["Measured at an unlisted temperature: a = 6.276 Å (Journal of Magnetism and Magnetic Materials 30, 374, 1983; COD 1539558). The relaxed volume is 3.1% smaller."], "notes_on_the_results": {"notes": ["Relaxed Ni₂ZrSn: space group Fm-3m, 4 atoms in the primitive cell, 14.98 Å³ per atom, 9.07 g/cm³", "Neighbours: Ni has 4 Sn at 2.69 Å, 4 Zr at 2.69 Å and 6 Ni at 3.11 Å. Zr has 8 Ni at 2.69 Å and 6 Sn at 3.11 Å. Sn has 8 Ni at 2.69 Å and 6 Zr at 3.11 Å.", "Formation energy: −0.585 eV per atom, from ferromagnetic fcc Ni (space group Fm-3m), hcp Zr (space group P6_3/mmc) and white Sn (space group I4_1/amd; revPBE+D3 puts this form 96 meV per atom lower than grey Sn).", "Magnetism: no moments. No lower state came from starting with parallel spins.", "Band gap (revPBE+D3): none, so it is a metal. The density of states at the Fermi level, averaged over about 0.1 eV, is 0.52 per eV per atom."]}, "run_times": {"this_calculation": ["revPBE+D3 single point, 4 runs (4 atoms): from 2 s (8×8×8 k-mesh, light settings) to 3 s (8×8×8 k-mesh, spin-polarised, light settings) on 4 vCPUs (AMD EPYC), summing to 10 s.", "revPBE+D3 relaxation, 2 runs (4 atoms): 4 s (9×9×9 k-mesh, 5 steps) and 6 s (15×15×15 k-mesh, 4 steps) on 4 vCPUs (AMD EPYC).", "revPBE+D3 single point with band energies (4 atoms, 9×9×9 k-mesh, bands at 132 k-points): 4 s on 4 vCPUs (AMD EPYC).", "s-dftd3, D3 dispersion energies at several volumes (4 atoms): 1 s on 4 vCPUs (Intel Xeon).", "Together these used 1.7 vCPU-minutes."]}}